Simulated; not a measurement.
{"formula": "Y4Ru3Ga", "space_group": "P4/mmm", "property": "orbital make-up of the electronic states", "method": {"name": "r²SCAN, with Löwdin's projections of the states", "program": "our DFT code", "known_error": "In our tests on 61 crystals, our DFT code and VASP agreed within 0.05 eV on a centre and 1 point on a share nine times in ten, but another choice of orbitals often changes a share by 10 to 60% of itself, and typically moves a centre by 0.1 eV, or by 0.3 for an early metal's d and 0.7 for a metal's p."}, "notes": ["Our DFT code projects the states on free atoms' orbitals, made orthogonal by Löwdin's method, and our own script averages over energy, so counts and shares are approximate.", "A shell's centre is the mean energy of the middle 80% of its filled states, over all its element's atoms, and its marks are the means around their 10% and 90% points. Its count includes its share of the bonds, so a formally empty shell has one too.", "Energies are from the Fermi level, and states are counted down to −12 eV, or −17 for Y 4d, Ga 4s and Ga 4p. A shell may have gaps between its marks, so its centre is a mean and needn't be a level. Weight in a distant band can pull a mark far out, and the centre too.", "Densities of states are of both spins, and are converged to about 5%, except beside narrow peaks and in dips. Those at the Fermi level are averaged over about 0.1 eV, so beside a steep edge they take in its tail.", "The rest of the states lies in shells that aren't named, such as most elements' outer s, or in no orbital, as between the atoms. Most metals' empty p shells aren't projected on, so their neighbours' counts and shares take in part of that weight.", "The d shell of Y is wide enough to take in part of the neighbours' states, so its weight in the filled states and at the Fermi level can be too high."], "values": {"filled_shells": {"Y 4d": {"electrons_per_atom": 2.0, "centre_eV": -2.0, "lower_mark_eV": -3.8, "upper_mark_eV": -0.6}, "Ru 4d": {"electrons_per_atom": 7.5, "centre_eV": -1.65, "lower_mark_eV": -2.8, "upper_mark_eV": -0.8}, "Ga 4s": {"electrons_per_atom": 1.2, "centre_eV": -6.54, "lower_mark_eV": -7.1, "upper_mark_eV": -3.0}, "Ga 4p": {"electrons_per_atom": 2.2, "centre_eV": -2.19, "lower_mark_eV": -3.6, "upper_mark_eV": -0.6}}, "states_at_the_fermi_level_per_eV_per_atom": 0.57, "mean_states_per_eV_per_atom_in_ranges_from_the_fermi_level": {"−1.5 to 0 eV": 1.17, "−0.3 to 0 eV": 0.52, "0 to 0.3 eV": 0.58, "0 to 1.5 eV": 0.53}, "shares_at_the_fermi_level_percent": {"Y 4d": 37, "Ru 4d": 34, "Ga 4p": 10, "Ga 4s": 1, "the rest": 18}, "states_at_the_fermi_level_per_eV_per_atom_of_its_element": {"Y 4d": 0.42, "Ru 4d": 0.51, "Ga 4s": 0.058, "Ga 4p": 0.47}}, "structure": {"cell": {"a": 4.844, "c": 6.93}, "sites": [["Y", "4i", 0, 0.5, 0.241], ["Ru", "1a", 0, 0, 0], ["Ru", "1b", 0, 0, 0.5], ["Ru", "1c", 0.5, 0.5, 0], ["Ga", "1d", 0.5, 0.5, 0.5]], "relaxed_in": "r²SCAN", "starting_structure": "a calculated one from the Alexandria database"}, "ground_state": {"method": "r²SCAN", "program": "our DFT code", "energy_above_hull_meV_per_atom": 46, "magnetic_order": "none"}, "notes_on_the_results": {"notes": ["Within 1.5 eV of the Fermi level the density of states, per eV and atom and averaged over about 0.1 eV, is highest (2.48) at the lower end of that range. Within 1.5 eV of the Fermi level it is lowest (0.32) at +0.70 eV."]}, "run_times": {"this_property": ["Our DFT code, r²SCAN single point with density of states (8 atoms, 320 k-points, 1,960-point k-mesh for the density of states): 14 s on 16 vCPUs (AMD EPYC)."]}}